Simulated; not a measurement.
{"formula": "Rb3Ce2BiSe6", "space_group": "C2/m", "property": "relaxed structure and formation energy", "method": {"name": "r²SCAN+rVV10", "program": "dft", "known_error": "On compounds with a large volume per atom in our tests, it missed measured formation enthalpies by 0.06 eV per atom and volumes by 1.7% on average. Its competing phases and elements may have used any of our builds. Put on one zero, their energies agreed within 0.13 meV per atom in nine of ten, but about one magnetic run in fifty ended in another state."}, "notes": ["A learned potential took the relaxation's first steps, and DFT finished it. No distortion of lower symmetry was looked for, except any that an order of spins or orbitals brings, so the crystal may be unstable against one.", "The values with spin–orbit coupling rest on a further run, with no atom moved and the spins started along c. All the others leave it out. In our tests on four compounds of Pb, formation energies lay 0.12 eV per atom below measured enthalpies on average without the coupling, and 0.03 below with it.", "The hull is built from a list of measured and predicted phases of these elements, in the same method. Most of those were relaxed by a learned potential and then loosely by DFT, which in a few left the potential's cell as it was.", "Without spin–orbit coupling, which lowers free atoms of Tl, Pb, Bi and Po, the cohesive energy is too high.", "A label such as Rb1 counts that element's sites, in the structure's order.", "The formation energy is relative to bcc Rb, fcc Ce, rhombohedral Bi and trigonal Se.", "Our list of phases has no other structure of this formula, so none was compared.", "r²SCAN leaves the 4f electron of trivalent Ce at the Fermi level, which can make an insulator a metal. A partly filled 4f shell has several states in r²SCAN, and a calculation can end in one that is up to 0.1 eV per atom above the lowest.", "With spin–orbit coupling a gap in r²SCAN+rVV10 is usually too narrow, so it needn't be nearer the real one than the gap without.", "r²SCAN+rVV10 can choose the wrong magnetic order, or give one to a crystal that really has none.", "The moment on Ce is the spin alone, without the orbital moment, which opposes the spin and is usually larger."], "caution": "Some of these results are doubtful; see the notes after them.", "structure": {"cell": {"a": 7.554, "b": 13.077, "c": 8.283, "beta": 107.67}, "sites": [["Rb", "2a", 0, 0, 0], ["Rb", "4g", 0, 0.3339, 0], ["Ce", "4h", 0, 0.1667, 0.5], ["Bi", "2d", 0, 0.5, 0.5], ["Se", "4i", 0.2364, 0, 0.7037], ["Se", "8j", 0.2335, 0.3343, 0.7039]], "relaxed_in": "r²SCAN+rVV10", "before_relaxation": {"source": "a calculated one from the Alexandria database", "space_group": "C2/m", "cell": {"a": 7.624, "b": 13.203, "c": 8.385, "beta": 107.62}, "sites": [["Rb", "2a", 0, 0, 0], ["Rb", "4g", 0, 0.3349, 0], ["Ce", "4h", 0, 0.1668, 0.5], ["Bi", "2d", 0, 0.5, 0.5], ["Se", "4i", 0.2331, 0, 0.7002], ["Se", "8j", 0.2336, 0.3333, 0.7007]]}}, "values": {"formation_energy_eV_per_atom": -1.65, "energy_above_hull_meV_per_atom": 0, "cohesive_energy_eV_per_atom": 4.15, "band_gap_eV": 1.07, "gap_is_direct": true, "least_direct_gap_eV": 1.07, "density_g_per_cm3": 5.19, "volume_Å3_per_atom": 32.48, "magnetic_order": "antiferromagnetic", "kind_of_order_is_decided_in_this_method": true, "net_moment_μB_per_formula_unit": 0.0, "formation_energy_with_spin_orbit_eV_per_atom": -1.622, "band_gap_with_spin_orbit_eV": 0.81, "dimensions_of_bonding": 3, "is_polar": false, "nearest_neighbours_Å": {"Bi–Se": 2.98, "Ce–Se": 2.99, "Rb–Se": 3.43}, "neighbours": {"Rb1": "6 Se (4 at 3.43 and 2 at 3.45 Å) [RbSe₆ octahedron, angles 78 to 102°]", "Rb2": "6 Se (4 at 3.43 and 2 at 3.45 Å) [RbSe₆ octahedron, angles 78 to 101°]", "Ce": "6 Se at 2.99 Å [CeSe₆ octahedron, angles 86 to 94°]", "Bi": "6 Se at 2.98 Å [BiSe₆ octahedron, angles 86 to 94°]", "Se1": "1 Bi at 2.98 Å, 2 Ce at 2.99 Å and 3 Rb (2 at 3.43 and 1 at 3.45 Å)", "Se2": "1 Bi at 2.98 Å, 2 Ce at 2.99 Å and 3 Rb (2 at 3.43 and 1 at 3.45 Å)"}, "lowest_mixture_of_other_formulas": [{"formula": "RbCeSe2", "space_group": "R-3m", "share_of_atoms": 0.667, "formation_energy_eV_per_atom": -2.017, "structure_is_from": "the Materials Project"}, {"formula": "RbBiSe2", "space_group": "R-3m", "share_of_atoms": 0.333, "formation_energy_eV_per_atom": -0.917, "structure_is_by_analogy": true}], "energy_above_that_mixture_meV_per_atom": 0}, "notes_on_the_results": {"notes": ["Through its 6 Se, Ce shares edges with 3 Ce and 3 Bi. Through its 6 Se, Bi shares edges with 6 Ce. That count leaves out Rb.", "The band gap is direct, at the zone-boundary point k = (0, 1, 0.5). The valence bands are as high at the zone-boundary point k = (0, 1, 0), to within 0.01 eV. Here k is in the reciprocal axes of the conventional cell.", "Beside the open 4f shell of trivalent Ce, the gap in r²SCAN+rVV10 usually opens at the 4f levels, and one of this size was typically a third of HSE06's in our tests."]}, "run_times": {"relaxation_and_ground_state": ["The learned potential PET-MAD, first guess at the structure, which DFT may not use (12 atoms): 12 s on 4 vCPUs (AMD EPYC).", "r²SCAN+rVV10 single point (12 atoms, 3×3×3 k-mesh, spin-polarised): 6.2 min on 4 vCPUs (Intel Xeon).", "r²SCAN+rVV10 single point, 14 runs (spin-polarised): from 33 s (12 atoms, 48 k-points, light settings) to 5.1 min (12 atoms, 100 k-points) on 16 vCPUs, summing to 18 min.", "r²SCAN+rVV10 relaxation, 3 runs (12 atoms, spin-polarised, 4 steps): from 2.0 min to 3.8 min (both of those: 100 k-points) on 16 vCPUs (AMD EPYC), summing to 8.2 min.", "r²SCAN+rVV10 relaxation (12 atoms, 100 k-points, spin-polarised, 4 steps): 7.2 min on 32 vCPUs (Intel Xeon).", "r²SCAN+rVV10 single point (12 atoms, 48 k-points, light settings): 12 s on 4 vCPUs (Intel Xeon).", "r²SCAN+rVV10 single point, 4 runs (24 atoms, spin-polarised, light settings): from 19 s (32 k-points) to 65 s (24 k-points) on 16 vCPUs, summing to 2.1 min.", "r²SCAN+rVV10 single point with band energies, 3 runs (12 atoms, spin-polarised): from 48 s (3×3×3 k-mesh, bands at 9 k-points) to 2.9 min (100 k-points, bands at 78 k-points) on 16 vCPUs (AMD EPYC), summing to 6.5 min.", "r²SCAN+rVV10+SOC single point with band energies, 2 runs (12 atoms, 3×3×3 k-mesh): 35 s (bands at 9 k-points) and 43 s (with a search for the band edges over many further k-points) on 16 vCPUs (AMD EPYC).", "Together these used 14 vCPU-hours."]}}